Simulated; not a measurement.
{"formula": "Rb3UCl6", "space_group": "P2_1/c", "property": "effective masses", "method": {"name": "r²SCAN+U without spin–orbit coupling or phonons, as the bare bands' conductivity masses, averaged over each edge's carriers at 300 K", "program": "The DFT code and BoltzTraP2 26.3.1"}, "notes": ["A carrier's mass is the harmonic mean over directions.", "The distance to the next band is the least at one k-point, among the states within 0.1 eV of the edge.", "A density-of-states mass is that of one band with both spins which would hold as many carriers.", "The moments are held in their order, which a real crystal may have lost at 300 K. Another order, even of nearly the same energy, can halve or double a heavy mass.", "Values are capped at 50 mₑ. A heavier mass is only rough, and the interpolation's noise can make it far too light.", "These masses can depend strongly on the U, and with the same U two codes differed by a quarter in one of our tests. Real carriers in such a crystal may hop as small polarons, which are left out.", "In reality an actinide's 5f bands are much changed by spin–orbit coupling and by correlation, which are left out, so the figures for any edge that is made of them are only a rough guide.", "The remaining notes are on the crystal's structure and ground state.", "The ground state's moments on uranium are the spins alone, without the orbital moments that spin–orbit coupling brings. The real moments on uranium, and their order, may be quite different, or they may vanish.", "In our tests on UO₂, CeO₂ and CeF₃, the gap in r²SCAN+U was about 1 to 3 eV too narrow (against the measured gaps in Chen and Kaltsoyannis, J. Phys. Chem. C 126, 11426, 2022; Lukens et al., Chemical Science, 2023; and Itoh et al., Journal of Luminescence, 2009).", "With spin–orbit coupling a gap in r²SCAN+U is usually too narrow, so it needn't be nearer the real one than the gap without.", "r²SCAN+U can choose the wrong magnetic order, or give one to a crystal that really has none."], "caution": "Some of these results are doubtful; see the notes after them.", "structure": {"cell": {"a": 7.773, "b": 8.338, "c": 13.265, "beta": 123.41}, "sites": [["Rb", "2a", 0, 0, 0], ["Rb", "4e", 0.2119, 0.0733, 0.7409], ["U", "2d", 0.5, 0, 0.5], ["Cl", "4e", 0.1585, 0.1769, 0.4472], ["Cl", "4e", 0.2529, 0.7264, 0.4206], ["Cl", "4e", 0.4017, 0.0632, 0.2689]], "relaxed_in": "r²SCAN+U (U = 1 eV on uranium)", "starting_structure": "a calculated one from the Alexandria database"}, "values": {"electron_mass_mₑ": 0.88, "electron_masses_by_direction_mₑ": {"at 2° from c": 0.84, "at 2° from the normal to the bc plane": 0.89, "along b": 0.9}, "electron_density_of_states_mass_mₑ": 0.46, "effective_density_of_conduction_states_at_300_K_per_cm3": 7.7e+18, "conduction_bottom_at": "Γ", "distance_to_the_next_conduction_band_of_its_spin_eV": 0.1, "distance_to_the_conduction_bottom_of_the_other_spin_eV": 0.06, "hole_mass_mₑ": "over 50", "hole_masses_by_direction_mₑ": {"at 18° from the normal to the bc plane": "over 50", "along b": "over 50", "at 18° from c": "over 50"}, "hole_density_of_states_mass_mₑ": 37, "effective_density_of_valence_states_at_300_K_per_cm3": 5.6e+21, "valence_top_at": "Γ", "distance_to_the_next_valence_band_of_its_spin_eV": 0.0, "distance_to_the_valence_top_of_the_other_spin_eV": "over 3"}, "ground_state": {"method": "r²SCAN+U", "program": "dft", "energy_above_hull_meV_per_atom": 20, "magnetic_order": "ferromagnetic", "kind_of_order_is_decided_in_this_method": false}, "notes_on_the_results": {"notes": ["Holes, whose edge lies at Γ: 810 mₑ at 18° from the normal to the bc plane, 1300 along b and 1400 at 18° from c, with a harmonic mean of 1100. Their density-of-states mass, that of one band with both spins which would hold as many carriers as all their valleys do, is 36.8 mₑ. Three bands of one spin meet at the edge, to within 5 meV. The other spin's edge lies about 3.38 eV lower.", "A check of the slopes at some points suggests that the interpolation makes the holes about 12% too heavy.", "The remaining notes are on the crystal's structure and ground state.", "The magnetic order is undecided, since the lowest states are too close to rank with confidence. The spins lie 7.8 Å or more apart and hardly couple, so they would be paramagnetic at all but the lowest temperatures."], "on_the_method": {"known_error": "We have no test on magnets or on bands as narrow as its holes', whose masses depend strongly on the functional and the U, and whose real carriers often hop as small polarons."}}, "run_times": {"this_property": ["r²SCAN+U single point with band energies, 5 runs (20 atoms, 60 k-points, spin-polarised): from 45 s (bands at 72 k-points) to 8.6 min (bands at 320 k-points) on 16 vCPUs, summing to 14 min.", "BoltzTraP2, band interpolation and Boltzmann transport (20 atoms, 19 bands, 220 irreducible k-points): 4 s on 4 vCPUs (AMD EPYC).", "Together these used 3.8 vCPU-hours."]}}